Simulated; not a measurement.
{"formula": "IrTaO4", "space_group": "I4_1md", "property": "spontaneous polarisation and its reversal", "method": {"name": "r²SCAN, with a search for a non-polar structure from which the Berry phase could be followed, at 0 K", "program": "The DFT code, with our own scripts for that search", "known_error": "In our tests on eight crystals a second program repeated the reference's energy within about 4 meV per atom, but those references all had sound paths to their crystals, and lay less than 200 meV per atom above them."}, "notes": ["The reference was relaxed with its symmetry held, and is given with its own axes, origin and order of sites.", "The search went on to far references, which take a large shear, or a shift of over 1.2 Å for some atom or 0.56 Å as a root mean square.", "The values leave out spin–orbit coupling.", "The remaining notes are on the crystal's structure and ground state.", "In our tests on compounds of Rh, Ir, Pd, Pt or Au with oxygen or a halogen, the gap in r²SCAN was typically 30 to 50% narrower than HSE06's, which may itself be too wide.", "With spin–orbit coupling a gap in r²SCAN is usually too narrow, so it needn't be nearer the real one than the gap without."], "caution": "Some of these results are doubtful; see the notes after them.", "values": {"spontaneous_polarisation_μC_per_cm2": null, "switching_barrier_upper_bound_meV_per_atom": null, "polar_well_depth_upper_bound_meV_per_atom": null, "ideal_switching_field_upper_bound_MV_per_cm": null, "reference_energy_above_the_crystal_meV_per_atom": 603, "reference_structure": {"space_group": "I4_1/amd", "origin_choice": 2, "cell": {"a": 6.893, "c": 6.329}, "sites": [["Ir", "4a", 0, 0.75, 0.125], ["Ta", "4b", 0, 0.25, 0.375], ["O", "16h", 0, 0.0288, 0.2038]]}}, "structure": {"cell": {"a": 6.756, "c": 5.97}, "sites": [["Ir", "4a", 0, 0, 0], ["Ta", "4a", 0, 0, 0.4809], ["O", "8b", 0, 0.1978, 0.7387], ["O", "8b", 0, 0.2054, 0.2591]], "relaxed_in": "r²SCAN", "starting_structure": "a calculated one from the Alexandria database"}, "ground_state": {"method": "r²SCAN", "program": "dft", "energy_above_hull_meV_per_atom": 95, "magnetic_order": "none"}, "notes_on_the_results": {"notes": ["No polarisation or barrier is given. The reference is a non-polar structure halfway to the reversed crystal, but it has no gap, or one under 0.15 eV, in r²SCAN (whose gaps are usually too narrow). Each atom is taken straight to a nearby place of its kind in the reversed copy, so routes on which a group turns far, and most on which layers slide, aren't tried.", "Another reference, in space group I4_1/amd, lies 676 meV per atom above the crystal. It gives no polarisation, since it has no gap, or one under 0.15 eV, in r²SCAN (whose gaps are usually too narrow).", "The reference lies so high that it says little of how firmly the crystal is polar, and no depth is given for the polar well.", "A far one, in space group Cmmm, lies 463 meV per atom above the crystal. It gives no polarisation, since it has no gap, or one under 0.15 eV, in r²SCAN (whose gaps are usually too narrow)."]}, "run_times": {"this_property": ["r²SCAN relaxation, 4 runs (12 atoms, 4×4×4 k-mesh): from 12 s (7 steps) to 36 s (17 steps) on 4 vCPUs (AMD EPYC), summing to 83 s.", "r²SCAN relaxation, 4 runs (12 atoms): from 7 s (105 k-points, 5 steps) to 13 s (300 k-points, 6 steps) on 16 vCPUs (AMD EPYC), summing to 38 s.", "r²SCAN single point, 4 runs (12 atoms): from 15 s (576 k-points) to 22 s (640 k-points) on 4 vCPUs (AMD EPYC), summing to 72 s.", "The learned potential PET-OMat, screening of polarisation-switching paths (12 atoms, 2 paths): 25 s on 4 vCPUs (AMD EPYC).", "Together these used 22 vCPU-minutes."]}}